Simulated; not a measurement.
{"formula": "Ba2HgPuS5", "space_group": "Cc", "property": "orbital make-up of the electronic states", "method": {"name": "r²SCAN+rVV10, with Löwdin's projections of the states", "program": "our DFT code", "known_error": "In our tests on 61 crystals, our DFT code and VASP agreed within 0.05 eV on a centre and 1 point on a share nine times in ten, but another choice of orbitals often changes a share by 10 to 60% of itself, and typically moves a centre by 0.1 eV, or by 0.3 for an early metal's d and 0.7 for a metal's p."}, "notes": ["Our DFT code projects the states on free atoms' orbitals, made orthogonal by Löwdin's method, and our own script averages over energy, so counts and shares are approximate.", "A shell's centre is the mean energy of the middle 80% of its filled states, over all its element's atoms, and its marks are the means around their 10% and 90% points. Its count includes its share of the bonds, so a formally empty shell has one too.", "Energies are from the valence-band top, and states are counted down to −12 eV, or −17 for Ba 5p, Hg 5d, Pu 6d and S 3p. A shell may have gaps between its marks, so its centre is a mean and needn't be a level. Weight in a distant band can pull a mark far out, and the centre too.", "In reality the 5f states of Pu are much changed by spin–orbit coupling and by correlation, which are left out, so their figures are only a rough guide.", "The shares of the highest filled and the lowest empty state are means over any states that are degenerate with them. Those within 0.3 eV can differ, since a flatter band nearby can outweigh that state.", "The rest of the states lies in shells that aren't named, such as most elements' outer s, or in no orbital, as between the atoms. Most metals' empty p shells aren't projected on, so their neighbours' counts and shares take in part of that weight.", "The empty d shell of Ba is projected on for the shares, and not for the counts.", "The d shells of Ba and Pu are wide enough to take in part of the neighbours' states, so their weight in the filled states can be too high.", "These states are calculated without spin–orbit coupling, which would split Ba 5p and Hg 5d.", "The remaining notes are on the crystal's structure and ground state.", "A partly filled 5f shell has several states in r²SCAN, and a calculation can end in one that is up to 0.1 eV per atom above the lowest, with another gap and another ranking of the magnetic orders. An order of the 5f electrons can distort a crystal far more here than it really does: in our tests it strained a cubic one by 3.5%.", "r²SCAN puts the filled 5f levels of plutonium too high and the empty ones too low, so the real gap may be much wider than r²SCAN's.", "The ground state leaves out spin–orbit coupling, which may narrow its gap.", "r²SCAN+rVV10 can choose the wrong magnetic order, or give one to a crystal that really has none."], "caution": "The crystal's structure or ground state is in some doubt; see the notes after the results.", "values": {"filled_shells": {"Ba 5p": {"electrons_per_atom": 6.0, "centre_eV": -12.06, "lower_mark_eV": -12.9, "upper_mark_eV": -10.9}, "Hg 5d": {"electrons_per_atom": 9.9, "centre_eV": -6.42, "lower_mark_eV": -6.9, "upper_mark_eV": -5.2}, "Pu 6d": {"electrons_per_atom": 2.4, "centre_eV": null, "lower_mark_eV": null, "upper_mark_eV": -1.6}, "Pu 5f": {"electrons_per_atom": 5.0, "centre_eV": -1.48, "lower_mark_eV": -2.3, "upper_mark_eV": -0.5}, "S 3p": {"electrons_per_atom": 4.9, "centre_eV": -1.89, "lower_mark_eV": -3.8, "upper_mark_eV": -0.7}}, "shares_within_0.3_eV_of_the_valence_band_top_percent": {"S 3p": 59, "Pu 5f": 30, "Hg 5d": 4, "Ba 5d": 2, "Pu 6d": 1, "the rest": 3}, "shares_within_0.3_eV_of_the_conduction_band_bottom_percent": {"Pu 5f": 85, "S 3p": 10, "Ba 5d": 1, "Pu 6d": 1, "the rest": 2}, "shares_of_the_highest_filled_state_percent": {"S 3p": 58, "Pu 5f": 33, "Hg 5d": 5, "Ba 5d": 2, "the rest": 2}, "shares_of_the_lowest_empty_state_percent": {"Pu 5f": 94, "S 3p": 4, "Ba 5d": 1, "the rest": 1}, "other_spins_edge_below_the_valence_band_top_eV": 0.13, "other_spins_edge_above_the_conduction_band_bottom_eV": 1.2, "top_and_bottom_have_opposite_spins": false}, "structure": {"cell": {"a": 4.16, "b": 17.996, "c": 12.742, "beta": 90.29}, "sites": [["Ba", "4a", 0, 0.1126, 0], ["Ba", "4a", 0.0004, 0.1279, 0.3766], ["Hg", "4a", 0.0371, 0.4623, 0.2381], ["Pu", "4a", 0.004, 0.2063, 0.676], ["S", "4a", 0.0033, 0.2884, 0.0384], ["S", "4a", 0.0064, 0.3046, 0.3158], ["S", "4a", 0.025, 0.0577, 0.6287], ["S", "4a", 0.498, 0.0038, 0.4189], ["S", "4a", 0.4976, 0.1478, 0.1851]], "relaxed_in": "r²SCAN+rVV10", "starting_structure": "a calculated one from the Alexandria database"}, "ground_state": {"method": "r²SCAN+rVV10", "program": "our DFT code", "energy_above_hull_meV_per_atom": null, "magnetic_order": "ferromagnetic", "kind_of_order_is_decided_in_this_method": false}, "notes_on_the_results": {"notes": ["Part of Pu 6d lies far down, among the s bands, which pull its lower mark down to −12.3 eV, and can pull its centre too, which comes out at −4.69 eV, so neither is given as a value.", "The highest energy at which Ba 5p holds most of the states is −11.76 eV, with no empty range between that and the next filled states.", "The remaining notes are on the crystal's structure and ground state.", "The crystal's relaxation began in space group Cmc2_1 with 18 atoms in the primitive cell, and didn't keep that symmetry.", "The ground state's moments on plutonium are the spins alone, without the orbital moments that spin–orbit coupling brings. The real moments on plutonium, and their order, may be quite different, or they may vanish.", "The magnetic order is undecided, since the lowest states are too close to rank with confidence.", "The f electrons can settle in several states here, and a plain start needn't reach the lowest. So after a first relaxation and search of the magnetic orders, our DFT code searched for it, on coarse settings and with no symmetry imposed. The r²SCAN+rVV10 structure and order were then found again, starting from that search's orbitals. A lower state may still exist, as in a larger cell. The crystal isn't compared with competing phases, since their orbitals weren't searched in that way. The ground state wasn't run with spin–orbit coupling."]}, "run_times": {"this_property": ["Our DFT code, r²SCAN+rVV10 single point with density of states, 2 runs (18 atoms, 147 k-points, 980-point k-mesh for the density of states, spin-polarised): 15 to 18 min each on 16 vCPUs (Intel Xeon).", "Of these, the runs added for the analysis of the shells (methods run: r²SCAN+rVV10) used 4.0 vCPU-hours.", "Of these, the runs added for the analysis of the band edges (methods run: r²SCAN+rVV10) used 4.8 vCPU-hours.", "A calculation may also rest on runs that weren't added for it."]}}